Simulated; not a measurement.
{"formula": "VNi6Al", "space_group": "P4/mmm", "property": "electric field gradients and quadrupole couplings", "method": {"name": "r²SCAN", "program": "our DFT code", "known_error": "In our tests on 74 crystals, 83 quadrupole couplings of various elements lay typically 10% from the measured ones, and within 25% four times in five, though small ones can be far off."}, "notes": ["The gradients are for atoms at rest. Vzz is the tensor's principal value of largest size. A coupling is the size of eQVzz/h, for the isotope's tabulated quadrupole moment Q (Stone, IAEA, INDC(NDS)-0833, 2021). A site's number counts its element's sites in the structure's order."], "caution": "Some of these results are doubtful; see the notes after them.", "values": {"sites": {"V": {"Vzz_1e21_V_per_m2": 0.91, "asymmetry": 0.0, "isotope": "51V", "quadrupole_coupling_size_MHz": 1.14, "highest_NQR_line_MHz": 0.245}, "Ni1": {"Vzz_1e21_V_per_m2": -4.14, "asymmetry": 0.0, "isotope": "61Ni", "quadrupole_coupling_size_MHz": 16.2, "highest_NQR_line_MHz": 8.12}, "Ni2": {"Vzz_1e21_V_per_m2": -3.04, "asymmetry": 0.0, "isotope": "61Ni", "quadrupole_coupling_size_MHz": 11.9, "highest_NQR_line_MHz": 5.95}, "Ni3": {"Vzz_1e21_V_per_m2": -3.66, "asymmetry": 0.26, "isotope": "61Ni", "quadrupole_coupling_size_MHz": 14.3, "highest_NQR_line_MHz": 7.25}, "Al": {"Vzz_1e21_V_per_m2": 0.04, "asymmetry": 0.0, "Vzz_axis": "along c", "isotope": "27Al", "quadrupole_coupling_size_MHz": 0.151, "highest_NQR_line_MHz": 0.045}}}, "structure": {"cell": {"a": 3.522, "c": 7.014}, "sites": [["V", "1a", 0, 0, 0], ["Ni", "1c", 0.5, 0.5, 0], ["Ni", "1d", 0.5, 0.5, 0.5], ["Ni", "4i", 0, 0.5, 0.2445], ["Al", "1b", 0, 0, 0.5]], "relaxed_in": "r²SCAN", "starting_structure": "a calculated one, made by putting other elements into a structure from the Materials Project or the Crystallography Open Database and relaxing it with the learned potential PET-OMat"}, "ground_state": {"method": "r²SCAN", "program": "our DFT code", "energy_above_hull_meV_per_atom": 0, "magnetic_order": "none"}, "notes_on_the_results": {"notes": ["By Löwdin's projections, Al's p orbital along the axis of Vzz holds 0.91 electrons, and the two across it 0.85 each on average. These counts move charge from anions to cations, so they compare only between sites with like neighbours, and to about 0.03 electron. In our tests an imbalance of under 0.2 electron followed the gradient poorly.", "The gradient at Ni1, Ni2 and Ni3 is less sure than the known error says. In our repeats of gradients over 0.3 × 10²¹ V/m² that passed our other checks, our DFT code's and VASP's sizes differed by over a quarter at 17 of 48 sites of Ni and 12 of 44 of Ir, against 4% of all others.", "At V, Ni1, Ni2 and Ni3, a coarser mesh of k-points may change the gradient by up to a quarter, or by 0.04 × 10²¹ V/m² where it is small."]}, "run_times": {"this_property": ["Our DFT code, r²SCAN single point with electric field gradients (8 atoms, 4,536 k-points): 21 s on 16 vCPUs (AMD EPYC).", "Our DFT code, r²SCAN single point with electric field gradients (8 atoms, 2,028 k-points): 34 s on 4 vCPUs (AMD EPYC).", "Our DFT code, r²SCAN single point (8 atoms, 980 k-points): 28 s on 4 vCPUs (AMD EPYC).", "Together these used 9.7 vCPU-minutes."]}}